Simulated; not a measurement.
{"formula": "CoNi2Pt6", "space_group": "Fmmm", "property": "relaxed structure and formation energy", "method": {"name": "r²SCAN", "program": "our DFT code", "known_error": "On magnetic metals in our tests, it missed measured formation enthalpies by 0.08 eV per atom and volumes by 2% on average. Its competing phases and elements may have used any of our builds. Put on one zero, their energies agreed within 0.13 meV per atom in nine of ten, but about one magnetic run in fifty ended in another state."}, "notes": ["A learned potential took the relaxation's first steps, and DFT finished it. No distortion of lower symmetry was looked for, except any that an order of spins or orbitals brings, so the crystal may be unstable against one.", "The values with spin–orbit coupling rest on a further run, with no atom moved and the spins started along c. All the others leave it out. In our tests on six compounds, our DFT code and VASP differed by 0.01 eV per atom on average in the coupling's effect on the formation energy.", "The hull is built from a list of measured and predicted phases of these elements, in the same method. Most of those were relaxed by a learned potential and then loosely by DFT, which in a few left the potential's cell as it was.", "In our tests the cohesive energies of 22 transition metals missed by 0.4 eV per atom on average, and a compound carries its elements' errors in proportion.", "The states at the Fermi level are averaged over about 0.1 eV.", "A label such as Pt1 counts that element's sites, in the structure's order.", "The formation energy is relative to ferromagnetic fcc Co (lower in r²SCAN than its usual form), ferromagnetic fcc Ni and fcc Pt.", "Our list of phases has no other structure of this formula, so none was compared.", "r²SCAN puts the magnetic metals Cr, Fe and Co too low in energy beside many of their compounds, so one that has been made can seem unstable, most of all where that element is among its competing phases. In our tests, the formation energies of CoSb, Co₂P, Zr₂Co, HfCo₂, FeGe, FeSi and Cr₃Si lay about 0.1 to 0.2 eV per atom above measured ones, but those of Pt's alloys with Cr or Fe (CrPt₃, FePt, FePt₃ and Fe₃Pt) lay about as far below.", "r²SCAN can give a metal moments that are too large, or that the real one lacks, and can choose the wrong order."], "structure": {"cell": {"a": 3.864, "b": 11.199, "c": 11.593}, "sites": [["Co", "4a", 0, 0, 0], ["Ni", "8i", 0, 0, 0.3351], ["Pt", "8h", 0, 0.3426, 0], ["Pt", "16m", 0, 0.1568, 0.1669]], "relaxed_in": "r²SCAN", "before_relaxation": {"source": "a guess, made by putting other elements into another crystal's structure, and relaxing or resizing it with learned potentials", "space_group": "Fmmm", "cell": {"a": 3.85, "b": 11.261, "c": 11.576}, "sites": [["Co", "4a", 0, 0, 0], ["Ni", "8i", 0, 0, 0.3341], ["Pt", "8h", 0, 0.3433, 0], ["Pt", "16m", 0, 0.1573, 0.1667]]}}, "values": {"formation_energy_eV_per_atom": -0.135, "energy_above_hull_meV_per_atom": 0, "cohesive_energy_eV_per_atom": 5.48, "band_gap_eV": 0.0, "states_at_fermi_level_per_eV_per_atom": 0.77, "unenhanced_sommerfeld_coefficient_mJ_per_K2_per_mol_of_atoms": 1.82, "density_g_per_cm3": 17.83, "volume_Å3_per_atom": 13.94, "magnetic_order": "ferromagnetic", "kind_of_order_is_decided_in_this_method": true, "net_moment_μB_per_formula_unit": 6.18, "formation_energy_with_spin_orbit_eV_per_atom": -0.12, "band_gap_with_spin_orbit_eV": 0.0, "states_at_fermi_level_with_spin_orbit_per_eV_per_atom": 0.81, "dimensions_of_bonding": 3, "is_polar": false, "nearest_neighbours_Å": {"Ni–Pt": 2.6, "Co–Pt": 2.61}, "neighbours": {"Co": "8 Pt (4 at 2.61 and 4 at 2.62 Å) and 4 Ni at 2.72 Å [cuboctahedron]", "Ni": "8 Pt (2 at 2.60, 4 at 2.61 and 2 at 2.62 Å), 2 Co at 2.72 Å and 2 Ni at 2.76 Å [cuboctahedron]", "Pt1": "2 Ni at 2.60 Å, 2 Co at 2.62 Å and 8 Pt (4 at 2.73 and 4 at 2.84 Å) [cuboctahedron]", "Pt2": "3 Ni (2 at 2.61 and 1 at 2.62 Å), 1 Co at 2.61 Å and 8 Pt (4 at 2.73, 2 at 2.84 and 2 at 2.85 Å) [cuboctahedron]"}, "shortest_distances_of_other_pairs_Å": {"Co–Co": 3.86}, "lowest_mixture_of_other_formulas": [{"formula": "NiPt2", "space_group": "I4/mmm", "share_of_atoms": 0.667, "formation_energy_eV_per_atom": -0.125, "structure_is_from": "Alexandria"}, {"formula": "CoPt2", "space_group": "I4/mmm", "share_of_atoms": 0.333, "formation_energy_eV_per_atom": -0.152, "structure_is_from": "Alexandria"}], "energy_above_that_mixture_meV_per_atom": -1}, "notes_on_the_results": {"notes": ["The relaxed crystal is itself among the listed phases, one built by analogy with a form of Fe₂CoPt₆."]}, "run_times": {"relaxation_and_ground_state": ["The learned potential PET-OMat, first guess at the structure, which DFT may not use (9 atoms): 11 s on 4 vCPUs (AMD EPYC).", "Our DFT code, r²SCAN single point, 7 runs (9 atoms): from 14 s (81 k-points, spin-polarised) to 31 s (375 k-points, spin-polarised, light settings) on 4 vCPUs (AMD EPYC), summing to 2.8 min.", "Our DFT code, r²SCAN single point, 13 runs (spin-polarised): from 12 s (18 atoms, 180 k-points, light settings) to 2.3 min (36 atoms, 324 k-points) on 16 vCPUs (AMD EPYC), summing to 7.7 min.", "Our DFT code, r²SCAN relaxation, 3 runs (spin-polarised): from 18 s (9 atoms, 375 k-points, 5 steps) to 2.5 min (36 atoms, 324 k-points, 4 steps) on 16 vCPUs (AMD EPYC), summing to 3.6 min.", "Our DFT code, r²SCAN single point with band energies (9 atoms, 1,296 k-points, bands at 259 k-points, spin-polarised): 45 s on 16 vCPUs (AMD EPYC).", "Our DFT code, r²SCAN single point with density of states (9 atoms, 192 k-points, 1,536-point k-mesh for the density of states, spin-polarised): 20 s on 16 vCPUs (AMD EPYC).", "Our DFT code, r²SCAN+SOC single point with density of states (9 atoms, 192 k-points, 1,536-point k-mesh for the density of states): 66 s on 16 vCPUs (AMD EPYC).", "Together these used 3.8 vCPU-hours."]}}